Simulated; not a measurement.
{"formula": "PbNiF6", "space_group": "R-3", "property": "refractive index and optical absorption", "method": {"name": "r²SCAN+U by independent particles, moved to HSE06's gap, without excitons, local fields, phonons or spin–orbit coupling", "program": "dft", "known_error": "We have no test on magnets, and in our tests on 54 other crystals with direct gaps over 1.2 eV, it missed the refractive index measured below the gap by 3% on average."}, "notes": ["In a magnet one shift for all transitions is crude, and those within an ion's own shell, which colour many such crystals, are missing. If p, d or f levels of Pb form a band edge, spin–orbit coupling mixes them, which can brighten a weak or forbidden transition, though not one that parity forbids.", "The onsets share the error of HSE06's gap. In our tests on 44 magnetic insulators of 3d metals, HSE06 missed the measured gap, mostly an edge of absorption, by 0.7 eV on average, and was usually too wide.", "The remaining notes are on the crystal's structure and ground state.", "In our tests on five chlorides and bromides, the gap in r²SCAN with a U was up to 1.5 eV too narrow. We have tested no fluoride, whose gap may be several eV too narrow.", "r²SCAN+U can choose the wrong magnetic order, or give one to a crystal that really has none."], "caution": "Some of these results are doubtful; see the notes after them.", "values": {"refractive_index_at_long_wavelengths": 1.66, "electronic_permittivity": 2.75, "refractive_index_at_589_nm": 1.7, "refractive_index_at_589_nm_by_polarisation": {"across c": 1.69, "along c": 1.71}, "birefringence_at_long_wavelengths": 0.013, "birefringence_at_589_nm": 0.017, "abbe_number": 20, "onset_of_direct_absorption_at_1_per_μm_eV": 3.55, "onset_above_band_gap_eV": 0.42, "onset_of_direct_absorption_at_10_per_μm_eV": 4.16, "direct_absorption_at_589_nm_per_μm": 0, "efficiency_of_an_ideal_solar_cell_0.5_μm_thick_by_direct_absorption_percent": 1.3}, "structure": {"cell": {"a": 5.115, "c": 14.218}, "sites": [["Pb", "3a", 0, 0, 0], ["Ni", "3b", 0, 0, 0.5], ["F", "18f", 0.0096, 0.3573, 0.2485]], "relaxed_in": "r²SCAN+U (U = 2.4 eV on Ni)", "starting_structure": "a measured one from the Crystallography Open Database"}, "ground_state": {"method": "r²SCAN+U", "program": "dft", "energy_above_hull_meV_per_atom": 0, "magnetic_order": "antiferromagnetic"}, "notes_on_the_results": {"notes": ["Every transition is moved up by 0.84 eV, which makes the least direct gap 3.13 eV, as in HSE06. That is also its band gap.", "The transition across r²SCAN+U's least direct gap is forbidden or nearly so: its Kane energy 2|p|²/m is under 0.01 eV. The first transition at that point whose mean Kane energy is 1 eV or more lies 1.64 eV higher.", "Direct absorption that is under 1 per μm, but can still matter in a thick piece, begins at the least direct gap of 3.13 eV.", "The polarisations' onsets lie close together: their spread, from where one reaches 1 per μm to where all do, is 0.07 eV.", "Up to 10 eV, the mean ε₂, smoothed, has peaks of 2.1 at 4.6 eV, 2.1 at 5.9 eV and 3.2 at 8.4 eV.", "Sunlight (AM1.5G) offers 1.2 mA/cm² above the band gap of 3.13 eV, of which a film 500 nm thick on a mirror, with no reflection at its front, absorbs 0.5. With only the radiative loss of a perfect absorber with that gap, a film's efficiency would be 1.3%.", "The order of its spins splits polarisations that the given structure makes alike, so the spread of the onsets is unsure, and the birefringence may owe something to that order."]}, "run_times": {"this_property": ["HSE06 single point (16 atoms, 32 k-points, spin-polarised): 30 s on 16 vCPUs (AMD EPYC).", "r²SCAN+U single point with independent-particle optics, 2 runs (16 atoms, 216 k-points, spin-polarised): 57 s (1 k-point for the optics, 33 empty bands) and 41 min (57 empty bands) on 16 vCPUs (AMD EPYC).", "Together these used 11 vCPU-hours."]}}